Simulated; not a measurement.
{"formula": "Cs4AuBr2Cl", "space_group": "P2/m", "property": "effective masses", "method": {"name": "r²SCAN+rVV10 without spin–orbit coupling or phonons, as the bare bands' conductivity masses, averaged over each edge's carriers at 300 K", "program": "The DFT code and BoltzTraP2 26.3.1", "known_error": "We have no test on bands as narrow as its holes', whose masses depend strongly on the functional, and whose real carriers often hop as small polarons, while in our tests the electrons' masses of 12 semiconductors were 8% off HSE06's."}, "notes": ["A carrier's mass is the harmonic mean over directions.", "The distance to the next band is the least at one k-point, among the states within 0.1 eV of the edge.", "Spin–orbit coupling on its heavy atoms can change the masses markedly.", "Coordinates of k are in the reciprocal axes of the conventional cell.", "The remaining notes are on the crystal's structure and ground state.", "In our tests on compounds of Rh, Ir, Pd, Pt or Au with oxygen or a halogen, the gap in r²SCAN+rVV10 was typically 30 to 50% narrower than HSE06's, which may itself be too wide."], "values": {"electron_mass_mₑ": 0.71, "electron_masses_by_direction_mₑ": {"along [101]": 0.48, "along b": 0.55, "along [10−1]": 3.1}, "electron_density_of_states_mass_mₑ": 1.1, "effective_density_of_conduction_states_at_300_K_per_cm3": 2.8e+19, "conduction_bottom_at": "zone-boundary point k = (0.5, 0, 0)", "distance_to_the_next_conduction_band_eV": 0.38, "hole_mass_mₑ": 4.1, "hole_masses_by_direction_mₑ": {"along b": 2.2, "at 2° from [10−1]": 5.1, "at 2° from [101]": 13}, "hole_density_of_states_mass_mₑ": 4.1, "effective_density_of_valence_states_at_300_K_per_cm3": 2.1e+20, "valence_top_at": "zone-boundary point k = (0, 0.5, 0.5)", "distance_to_the_next_valence_band_eV": 0.91}, "structure": {"cell": {"a": 8.727, "b": 5.029, "c": 8.739, "beta": 109.35}, "sites": [["Cs", "2m", 0.2409, 0, 0.7425], ["Cs", "2n", 0.2446, 0.5, 0.2533], ["Au", "1a", 0, 0, 0], ["Br", "1e", 0.5, 0.5, 0], ["Br", "1g", 0.5, 0, 0.5], ["Cl", "1f", 0, 0.5, 0.5]], "relaxed_in": "r²SCAN+rVV10", "starting_structure": "a calculated one from the Alexandria database"}, "ground_state": {"method": "r²SCAN+rVV10", "program": "dft", "energy_above_hull_meV_per_atom": 61, "magnetic_order": "none"}, "run_times": {"this_property": ["r²SCAN+rVV10 single point with band energies, 6 runs (8 atoms, 32 k-points): from 4 s (bands at 46 k-points) to 14 s (bands at 278 k-points) on 16 vCPUs, summing to 46 s.", "BoltzTraP2, band interpolation and Boltzmann transport (8 atoms, 3 bands, 604 irreducible k-points): 24 s on 4 vCPUs (AMD EPYC).", "Together these used 14 vCPU-minutes."]}}